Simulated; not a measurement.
{"formula": "BaAuAl2Si", "space_group": "I4mm", "property": "relaxed structure and formation energy", "method": {"name": "r²SCAN", "program": "our DFT code", "known_error": "On alloys and other crystals with few anions or none in our tests, it missed measured formation enthalpies by 0.05 eV per atom and volumes by 1.5% on average. Its competing phases and elements may have used any of our builds. Put on one zero, their energies agreed within 0.13 meV per atom in nine of ten, but about one magnetic run in fifty ended in another state."}, "notes": ["A learned potential took the relaxation's first steps, and DFT finished it. No distortion of lower symmetry was looked for, except any that an order of spins or orbitals brings, so the crystal may be unstable against one.", "The values with spin–orbit coupling rest on a further run, with no atom moved. All the others leave it out. In our tests on six compounds, our DFT code and VASP differed by 0.01 eV per atom on average in the coupling's effect on the formation energy.", "The hull is built from a list of measured and predicted phases of these elements, in the same method. Most of those were relaxed by a learned potential and then loosely by DFT, which in a few left the potential's cell as it was.", "In our tests the cohesive energies of 22 transition metals missed by 0.4 eV per atom on average, and a compound carries its elements' errors in proportion.", "The states at the Fermi level are averaged over about 0.1 eV.", "The formation energy is relative to bcc Ba, fcc Au, fcc Al and diamond Si.", "Our list of phases has no other structure of this formula, so none was compared."], "structure": {"cell": {"a": 4.424, "c": 11.142}, "sites": [["Ba", "2a", 0, 0, 0], ["Au", "2a", 0, 0, 0.3629], ["Al", "4b", 0, 0.5, 0.2431], ["Si", "2a", 0, 0, 0.6028]], "relaxed_in": "r²SCAN", "before_relaxation": {"source": "a guess, made by putting other elements into a known structure and scaling its cell", "space_group": "I4mm", "cell": {"a": 4.449, "c": 11.186}, "sites": [["Ba", "2a", 0, 0, 0], ["Au", "2a", 0, 0, 0.3588], ["Al", "4b", 0, 0.5, 0.2457], ["Si", "2a", 0, 0, 0.6041]]}}, "values": {"formation_energy_eV_per_atom": -0.553, "energy_above_hull_meV_per_atom": 0, "cohesive_energy_eV_per_atom": 4.01, "band_gap_eV": 0.0, "states_at_fermi_level_per_eV_per_atom": 0.3, "unenhanced_sommerfeld_coefficient_mJ_per_K2_per_mol_of_atoms": 0.71, "density_g_per_cm3": 6.34, "volume_Å3_per_atom": 21.81, "magnetic_order": "none", "formation_energy_with_spin_orbit_eV_per_atom": -0.573, "band_gap_with_spin_orbit_eV": 0.0, "states_at_fermi_level_with_spin_orbit_per_eV_per_atom": 0.3, "dimensions_of_bonding": 3, "is_polar": true, "nearest_neighbours_Å": {"Au–Al": 2.58, "Au–Si": 2.67, "Ba–Si": 3.33}, "neighbours": {"Ba": "4 Si at 3.33 Å, 4 Au at 3.48 Å and 8 Al (4 at 3.50 and 4 at 3.62 Å)", "Au": "4 Al at 2.58 Å, 1 Si at 2.67 Å and 4 Ba at 3.48 Å", "Al": "2 Au at 2.58 Å, 2 Si at 2.71 Å, 4 Al at 3.13 Å and 4 Ba (2 at 3.50 and 2 at 3.62 Å) [distorted cuboctahedron]", "Si": "1 Au at 2.67 Å, 4 Al at 2.71 Å and 4 Ba at 3.33 Å"}, "lowest_mixture_of_other_formulas": [{"formula": "BaAu4Al8Si", "space_group": "I4/mmm", "share_of_atoms": 0.329, "formation_energy_eV_per_atom": -0.52, "structure_is_by_analogy": true}, {"formula": "BaAu2Al4", "space_group": "Pnma", "share_of_atoms": 0.247, "formation_energy_eV_per_atom": -0.553, "structure_is_from": "Alexandria"}, {"formula": "BaAlSi", "space_group": "P-6m2", "share_of_atoms": 0.212, "formation_energy_eV_per_atom": -0.469, "structure_is_from": "the Materials Project"}, {"formula": "Ba2AuSi3", "space_group": "Fddd", "share_of_atoms": 0.212, "formation_energy_eV_per_atom": -0.658, "structure_is_by_analogy": true}], "energy_above_that_mixture_meV_per_atom": -6}, "notes_on_the_results": {"notes": ["No moments survive from a start with parallel spins."]}, "run_times": {"relaxation_and_ground_state": ["The learned potential PET-MAD, first guess at the structure, which DFT may not use (5 atoms): 12 s on 4 vCPUs (AMD EPYC).", "Our DFT code, r²SCAN single point, 4 runs (5 atoms): from 5 s (75 k-points, spin-polarised) to 10 s (864 k-points) on 4 vCPUs (AMD EPYC), summing to 28 s.", "Our DFT code, r²SCAN relaxation (5 atoms, 400 k-points, 5 steps): 13 s on 4 vCPUs (AMD EPYC).", "Our DFT code, r²SCAN relaxation (5 atoms, 864 k-points, 5 steps): 10 s on 16 vCPUs (AMD EPYC).", "Our DFT code, r²SCAN single point with band energies (5 atoms, 400 k-points, bands at 184 k-points): 17 s on 4 vCPUs (AMD EPYC).", "Our DFT code, r²SCAN single point with density of states (5 atoms, 243 k-points, 1,944-point k-mesh for the density of states): 12 s on 4 vCPUs (AMD EPYC).", "Our DFT code, r²SCAN+SOC single point with density of states (5 atoms, 243 k-points, 1,944-point k-mesh for the density of states): 11 s on 16 vCPUs (AMD EPYC).", "Together these used 11 vCPU-minutes."]}}